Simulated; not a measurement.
{"formula": "CaMnFeP2", "space_group": "I-4m2", "property": "surface energy and work function", "of": {"face": "(0 0 1)", "terminations": ["Ca, with P at 1.52 Å beneath it as cut", "P, with MnFe at 1.27 Å beneath it as cut"]}, "method": {"name": "r²SCAN on a slab", "program": "dft", "known_error": "In our r²SCAN tests on four faces of Fe and Ni, work functions were 0.25 to 1.0 eV too low, and Fe's mean surface energy matched measurement; other magnets' are untested."}, "notes": ["The slab was started in the crystal's magnetic order, and no other was tried at the face.", "The surface stress is rough: in our test on one face of a metal, it went from 0.8 to 1.9 N/m with the mesh and the thickness.", "The moments are sizes, for each element's outermost atoms, however deep those lie. Each is within a sphere whose radius is about 0.4 of its atom's shortest bond, so a change in that bond at the face changes the value by that alone.", "The cut breaks 26.7 Ca–P (3.13 Å) bonds per nm², for the two new faces together.", "The slab's two sides differ, so its energy and stress are their means, and any pair of numbers is in the order of the terminations.", "The slab is bare and stoichiometric. A learned potential (PET-OMat) chose its cut and starting positions, from which r²SCAN relaxed it, with its middle held. A reconstruction may have been missed, and no other thickness was tried.", "The remaining notes are on the crystal's structure and ground state.", "r²SCAN puts the magnetic metals Cr, Fe and Co too low in energy beside many of their compounds, so one that has been made can seem unstable, most of all where that element is among its competing phases.", "r²SCAN can give a metal moments that are too large, or that the real one lacks, and can choose the wrong order."], "caution": "The crystal's structure or ground state is in some doubt; see the notes after the results.", "values": {"mean_surface_energy_J_per_m2": 0.97, "work_function_eV": [2.52, 5.68], "mean_tensile_surface_stress_averaged_over_directions_N_per_m": 0.2, "outer_atoms_move_out_from_slab_middle_A": [{"Ca": -0.36}, {"P": 0.0}], "moment_within_spheres_of_topmost_atoms_μB": [{"Fe": 2.04, "Mn": 3.3}, {"Fe": 2.52, "Mn": 3.05}], "their_moment_within_spheres_in_the_crystal_μB": [{"Fe": 2.31, "Mn": 3.17}, {"Fe": 2.31, "Mn": 3.17}]}, "structure": {"cell": {"a": 3.873, "c": 11.173}, "sites": [["Ca", "2a", 0, 0, 0], ["Mn", "2c", 0, 0.5, 0.25], ["Fe", "2d", 0, 0.5, 0.75], ["P", "4e", 0, 0, 0.3636]], "relaxed_in": "r²SCAN", "starting_structure": "a calculated one from the Open Quantum Materials Database", "slab": {"atoms": 15, "thickness_A": 16.8, "surface_cell": {"a": 3.87, "b": 3.87, "gamma": 90.0}}}, "ground_state": {"method": "r²SCAN", "program": "dft", "energy_above_hull_meV_per_atom": 84, "magnetic_order": "ferrimagnetic", "kind_of_order_is_decided_in_this_method": false}, "notes_on_the_results": {"notes": ["Another cut of this face gives 0.69 J/m².", "The remaining notes are on the crystal's structure and ground state.", "The magnetic order is undecided, since the lowest states are too close to rank with confidence."]}, "run_times": {"this_property": ["The learned potential PET-OMat, first guess at the structure, which DFT may not use (5 atoms): 12 s on 4 vCPUs (AMD EPYC).", "The learned potential PET-OMat, screening and relaxations of candidate slabs, 3 runs (at most 96 atoms): from 36 s (1 face) to 2.1 min (12 faces) on 16 vCPUs, summing to 3.4 min.", "r²SCAN relaxation in a fixed cell, 5 runs (spin-polarised, cell with vacuum): from 71 s (30 atoms, 49 k-points, 5 steps) to 2.9 min (25 atoms, 50 k-points, 5 steps) on 16 vCPUs, summing to 8.2 min.", "r²SCAN single point, 7 runs (spin-polarised): from 57 s (5 atoms, 3,528 k-points) to 2.5 min (25 atoms, 98 k-points, cell with vacuum) on 16 vCPUs, summing to 11 min.", "r²SCAN single point, 2 runs (5 atoms, spin-polarised): 49 s (2,352 k-points) and 90 s (2,450 k-points) on 4 vCPUs (AMD EPYC).", "Together these used 6.1 vCPU-hours.", "These runs were for 5 cuts of its faces together."]}}